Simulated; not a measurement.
{"formula": "BaCuZn", "space_group": "P6_3/mmc", "property": "orbital make-up of the electronic states", "method": {"name": "r²SCAN, with Löwdin's projections of the states", "program": "our DFT code", "known_error": "In our tests on 61 crystals, our DFT code and VASP agreed within 0.05 eV on a centre and 1 point on a share nine times in ten, but another choice of orbitals often changes a share by 10 to 60% of itself, and typically moves a centre by 0.1 eV, or by 0.3 for an early metal's d and 0.7 for a metal's p."}, "notes": ["Our DFT code projects the states on free atoms' orbitals, made orthogonal by Löwdin's method, and our own script averages over energy, so counts and shares are approximate.", "A shell's centre is the mean energy of the middle 80% of its filled states, over all its element's atoms, and its marks are the means around their 10% and 90% points. Its count includes its share of the bonds, so a formally empty shell has one too.", "In our tests against measurement (in arXiv:1505.05245 and arXiv:2007.11150), r²SCAN put the d states of Zn and Cd 1.6 to 3.2 eV too high.", "Energies are from the Fermi level, and states are counted down to −12 eV, or −17 for Ba 5p and Zn 3d. A shell may have gaps between its marks, so its centre is a mean and needn't be a level. Weight in a distant band can pull a mark far out, and the centre too.", "Densities of states are of both spins, and are converged to about 5%, except beside narrow peaks and in dips. Those at the Fermi level are averaged over about 0.1 eV, so beside a steep edge they take in its tail.", "The empty d shell of Ba is projected on for the shares, and not for the counts.", "The d shell of Ba is wide enough to take in part of the neighbours' states, so its weight at the Fermi level can be too high.", "These states are calculated without spin–orbit coupling, which would split Ba 5p."], "caution": "Some of these results are doubtful; see the notes after them.", "values": {"filled_shells": {"Ba 5p": {"electrons_per_atom": 6.0, "centre_eV": -13.94, "lower_mark_eV": -14.1, "upper_mark_eV": -13.8}, "Cu 3d": {"electrons_per_atom": 9.9, "centre_eV": -2.92, "lower_mark_eV": -3.2, "upper_mark_eV": -2.7}, "Zn 3d": {"electrons_per_atom": 10.0, "centre_eV": -7.48, "lower_mark_eV": -7.5, "upper_mark_eV": -7.4}}, "states_at_the_fermi_level_per_eV_per_atom": 0.69, "mean_states_per_eV_per_atom_in_ranges_from_the_fermi_level": {"−1.5 to 0 eV": 0.39, "−0.3 to 0 eV": 0.66, "0 to 0.3 eV": 0.65, "0 to 1.5 eV": 0.9}, "shares_at_the_fermi_level_percent": {"Ba 5d": 49, "Cu 3d": 3, "the rest": 47}, "states_at_the_fermi_level_per_eV_per_atom_of_its_element": {"Ba 5d": 1.03, "Cu 3d": 0.062, "Zn 3d": 0.005}}, "structure": {"cell": {"a": 4.467, "c": 9.149}, "sites": [["Ba", "2a", 0, 0, 0], ["Cu", "2c", "1/3", "2/3", 0.25], ["Zn", "2d", "1/3", "2/3", 0.75]], "relaxed_in": "r²SCAN", "starting_structure": "a calculated one from the Alexandria database"}, "ground_state": {"method": "r²SCAN", "program": "our DFT code", "energy_above_hull_meV_per_atom": 55, "magnetic_order": "none"}, "notes_on_the_results": {"notes": ["Within 1.5 eV of the Fermi level the density of states, per eV and atom and averaged over about 0.1 eV, is highest (1.43) at +0.70 eV. It stays above half of that from +0.43 to +1.28 eV. Within 1.5 eV of the Fermi level it is lowest (0.19) at −0.75 eV.", "The rest of the states lies in shells that aren't named, such as most elements' outer s, or in no orbital, as between the atoms. At the Fermi level it is so large that the named shells are a poor description. Most metals' empty p shells aren't projected on, so their neighbours' counts and shares take in part of that weight."]}, "run_times": {"this_property": ["Our DFT code, r²SCAN single point with density of states, 2 runs (6 atoms, 324 k-points, 2,023-point k-mesh for the density of states): 51 to 52 s each on 4 vCPUs (Intel Xeon).", "Of these, the runs added for the analysis of the shells (methods run: r²SCAN) used 3.4 vCPU-minutes.", "Of these, the runs added for the analysis of the Fermi level (methods run: r²SCAN) used 3.5 vCPU-minutes.", "A calculation may also rest on runs that weren't added for it."]}}